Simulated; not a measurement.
{"formula": "Cs4AgBr3", "space_group": "Cmmm", "property": "relaxed structure and formation energy", "method": {"name": "r²SCAN+rVV10", "program": "dft", "known_error": "On compounds with a large volume per atom in our tests, it missed measured formation enthalpies by 0.06 eV per atom and volumes by 1.7% on average. Its competing phases and elements may have used any of our builds. Put on one zero, their energies agreed within 0.13 meV per atom in nine of ten, but about one magnetic run in fifty ended in another state."}, "notes": ["A learned potential took the relaxation's first steps, and DFT finished it. No distortion of lower symmetry was looked for, except any that an order of spins or orbitals brings, so the crystal may be unstable against one.", "The hull is built from a list of measured and predicted phases of these elements, in the same method. Most of those were relaxed by a learned potential and then loosely by DFT, which in a few left the potential's cell as it was.", "In our tests the cohesive energies of 22 transition metals missed by 0.4 eV per atom on average, and a compound carries its elements' errors in proportion.", "A label such as Cs1 counts that element's sites, in the structure's order.", "The formation energy is relative to bcc Cs, fcc Ag and solid Br₂.", "Our list of phases has no other structure of this formula, so none was compared.", "r²SCAN+rVV10 puts Cu's and Ag's filled d levels too high, so such a compound's gap is typically 1 to 2 eV too narrow, and can close."], "values": {"formation_energy_eV_per_atom": -1.449, "energy_above_hull_meV_per_atom": 96, "cohesive_energy_eV_per_atom": 2.79, "band_gap_eV": 2.33, "gap_is_direct": false, "least_direct_gap_eV": 2.46, "density_g_per_cm3": 3.79, "volume_Å3_per_atom": 48.16, "magnetic_order": "none", "dimensions_of_bonding": 3, "is_polar": false, "nearest_neighbours_Å": {"Cs–Br": 3.59, "Cs–Ag": 3.68}, "neighbours": {"Cs1": "4 Br (2 at 3.59 and 2 at 3.64 Å) and 2 Ag at 3.69 Å [CsBr₄, with angles of 91 and 178°]", "Cs2": "5 Br (1 at 3.60 and 4 at 3.64 Å) and 1 Ag at 3.68 Å", "Ag": "6 Cs (2 at 3.68 and 4 at 3.69 Å) [octahedron]", "Br1": "6 Cs (4 at 3.59 and 2 at 3.60 Å)", "Br2": "6 Cs at 3.64 Å"}, "lowest_mixture_of_other_formulas": [{"formula": "CsBr", "space_group": "Pm-3m", "share_of_atoms": 0.75, "formation_energy_eV_per_atom": -2.06, "structure_is_from": "the Materials Project"}, {"formula": "Ag", "share_of_atoms": 0.125}, {"formula": "Cs", "share_of_atoms": 0.125}], "energy_above_that_mixture_meV_per_atom": 96}, "structure": {"cell": {"a": 10.33, "b": 14.549, "c": 5.127}, "sites": [["Cs", "4g", 0.2434, 0, 0], ["Cs", "4j", 0, 0.2474, 0.5], ["Ag", "2c", 0.5, 0, 0.5], ["Br", "2d", 0, 0, 0.5], ["Br", "4e", 0.25, 0.25, 0]], "relaxed_in": "r²SCAN+rVV10", "before_relaxation": {"source": "a calculated one from the Alexandria database", "space_group": "Cmmm", "cell": {"a": 10.577, "b": 14.936, "c": 5.269}, "sites": [["Cs", "4g", 0.2419, 0, 0], ["Cs", "4j", 0, 0.2466, 0.5], ["Ag", "2c", 0.5, 0, 0.5], ["Br", "2d", 0, 0, 0.5], ["Br", "4e", 0.25, 0.25, 0]]}}, "notes_on_the_results": {"notes": ["The relaxed crystal is itself among the listed phases, one from Alexandria.", "No moments survive from a start with parallel spins.", "The band gap is indirect, from the zone-boundary point k = (0.5, 0.5, 0.5) to the zone-boundary point k = (0.5, 0.5, 0). The least direct gap lies at the zone-boundary point k = (0, 0, 0.5). Here k is in the reciprocal axes of the conventional cell."]}, "run_times": {"relaxation_and_ground_state": ["The learned potential PET-MAD, first guess at the structure, which DFT may not use (8 atoms): 17 s on 4 vCPUs (AMD EPYC).", "r²SCAN+rVV10 single point (8 atoms, 32 k-points, spin-polarised): 10 s on 4 vCPUs (Intel Xeon 6975P-C).", "r²SCAN+rVV10 relaxation, 2 runs (8 atoms): 10 s (120 k-points, 2 steps) and 20 s (32 k-points, 5 steps) on 4 vCPUs.", "r²SCAN+rVV10 single point with band energies, 2 runs (8 atoms, 32 k-points): 7 s (bands at 22 k-points) and 11 s (bands at 35 k-points) on 4 vCPUs.", "Together these used 5.0 vCPU-minutes."]}}